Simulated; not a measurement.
{"material": "amorphous Al₇₆B₁₈Si₆ oxide", "nominal_atomic_percent": {"Al": 30.04, "B": 7.11, "O": 60.47, "Si": 2.37}, "how_its_cells_were_made": "The learned potential PET-MAD-S 1.6 cooled 6 melts of about 99 atoms (starting temperature 3200 to 3700 K) at 87 to 100 K/ps, with its pressure corrected to DFT's, to 45% of their starting temperature, and then to 300 K in a few ps. VASP, in r²SCAN+rVV10 without spin, then relaxed each glass's atoms and volume at 0 K. Springs kept the hot anions from pairing. So fast a quench leaves more disorder than a real glass has, and the composition may really crystallise or unmix.", "cell": "Number 3 of 6. One cell's values scatter about the glass's.", "atoms_in_the_cell": {"Al": 31, "B": 7, "O": 61, "Si": 2}, "structure": {"method": "A learned potential's quench, last relaxed in r²SCAN+rVV10 by our DFT code.", "cubic_cell_side_angstrom": 10.174, "positions_angstrom": {"Al": [[3.11, 8.96, 3.26], [6.37, 3.8, 6.9], [4.32, 8.36, 0.52], [5.05, 9.29, 8.41], [8.35, 7.93, 2.07], [6.36, 3.7, 4.11], [5.41, 0.09, 2.95], [10.16, 2.09, 0.34], [0.48, 1.72, 7.55], [8.3, 0.62, 8.35], [4.32, 6.22, 8.34], [8.81, 2.48, 5.11], [7.31, 5.24, 1.26], [1.97, 6.35, 5.0], [7.13, 10.12, 0.48], [5.48, 6.75, 2.66], [3.65, 8.23, 6.17], [3.26, 1.17, 6.96], [9.37, 3.54, 2.65], [1.5, 3.75, 5.11], [1.05, 8.78, 6.89], [3.62, 1.97, 4.37], [0.34, 6.05, 2.04], [8.9, 9.73, 5.68], [3.11, 1.32, 9.73], [1.39, 6.12, 7.93], [6.05, 0.34, 5.87], [5.04, 3.47, 1.77], [8.04, 0.99, 2.88], [9.41, 4.77, 6.88], [9.89, 8.53, 9.81]], "B": [[9.91, 7.64, 4.32], [7.2, 5.73, 8.51], [5.23, 6.1, 5.45], [3.12, 5.79, 1.27], [9.25, 4.8, 9.56], [1.78, 9.59, 1.05], [8.08, 7.19, 6.68]], "O": [[9.7, 7.4, 1.03], [2.09, 7.24, 6.62], [7.54, 0.65, 6.79], [0.17, 8.54, 5.29], [2.43, 2.46, 3.13], [5.97, 4.89, 2.63], [7.78, 2.88, 3.32], [8.38, 9.4, 9.43], [6.37, 0.98, 1.8], [4.49, 2.28, 0.33], [0.57, 7.85, 8.4], [1.94, 6.35, 1.28], [1.8, 2.3, 0.59], [1.71, 9.06, 2.28], [9.61, 1.61, 8.95], [5.77, 9.18, 10.04], [8.75, 7.86, 3.72], [6.42, 3.67, 0.58], [10.08, 5.21, 8.53], [4.27, 6.57, 1.21], [8.07, 5.54, 9.8], [5.19, 9.13, 6.65], [4.74, 8.62, 2.35], [4.54, 6.61, 6.54], [0.83, 4.25, 2.09], [9.51, 3.75, 0.13], [5.48, 3.02, 8.14], [6.57, 0.12, 4.22], [7.72, 4.57, 7.68], [5.64, 4.77, 5.52], [0.62, 6.67, 3.81], [0.98, 5.06, 6.32], [6.91, 7.01, 1.65], [8.17, 9.63, 1.85], [2.67, 4.88, 4.43], [8.81, 5.2, 2.25], [4.99, 2.75, 3.43], [4.23, 0.65, 8.46], [2.81, 5.49, 8.69], [7.9, 8.43, 6.19], [0.73, 9.87, 0.25], [2.09, 1.73, 8.25], [8.83, 6.23, 6.05], [3.06, 7.8, 4.51], [3.39, 4.37, 1.49], [9.42, 1.86, 1.89], [9.01, 0.84, 4.47], [10.07, 3.48, 4.31], [4.05, 7.9, 8.92], [3.82, 0.32, 3.68], [5.83, 5.57, 8.83], [7.47, 6.97, 7.9], [7.17, 2.96, 5.6], [4.67, 1.49, 5.85], [5.49, 6.86, 4.38], [2.6, 9.67, 6.59], [10.09, 0.09, 7.02], [3.08, 9.85, 0.51], [9.68, 2.91, 6.67], [2.33, 2.27, 5.7], [6.99, 1.36, 9.47]], "Si": [[5.89, 2.57, 9.61], [2.11, 3.32, 1.87]]}}, "density": {"method": "The volume that VASP's r²SCAN+rVV10 gave after the learned potential's quench.", "known_error": "It was 4% from the measured density (root mean square) in 45 oxide glasses and dense films.", "g_per_cm3": 3.07}, "thermal_conductivity": {"method": "Calculated by the harmonic theory of Allen and Feldman, in r²SCAN+rVV10 without spin, by our plane-wave PAW DFT code. That relaxed the cell's atoms again at its volume, to 0.003 eV/Å, and found its force constants by perturbation theory, at 500 eV and Γ. They were interpolated to 4×4×4 wavevectors, with the long-ranged forces of the Born charges. A mode's diffusivity sums its couplings to the others by the heat flux, and we gave that sum's delta function a Gaussian's standard deviation of 1.6 meV, which is four spacings of the lower half of the modes. The modes have Bose–Einstein statistics, and the structure is frozen at every temperature. Anharmonicity, the long free paths of sound waves, any electrons' heat and a film's interfaces are left out.", "known_error": "It usually reads low, and it failed its check on films. For about 55 bulk oxide glasses at room temperature, it gave a median 0.8 of the measured value, and 0.65 to 1.1 for eight in ten. About a quarter of those were measured as diffusivities, which we multiplied by our own heat capacities. For 19 oxide and nitride films the median was 0.8 too, but that range was 0.5 to 1.6, and it predicted the changes between one laboratory's films no better than assuming none. In–Zn and In–Ga–Zn oxides read 0.45 to 0.75, and no oxide of Hf or Zr could be checked. Other temperatures are nearly unchecked, and the cold values can be much lower still, as Si₃N₄'s was at 100 K.", "at_300_k_w_per_m_k": 1.4, "along_x_y_and_z_at_300_k_w_per_m_k": [1.37, 1.3, 1.53], "by_temperature_w_per_m_k": {"100 K": 0.54, "150 K": 0.851, "200 K": 1.09, "250 K": 1.27, "300 K": 1.4, "400 K": 1.57, "500 K": 1.67, "600 K": 1.74}}, "dielectric_response": {"method": "Perturbation theory in r²SCAN+rVV10 by our DFT code, on a shifted 2×2×2 mesh, with the ions' part from the harmonic modes at Γ. One soft mode can dominate that part in a cell.", "known_error": "These weren't themselves checked against measurements. In 356 oxide cells both constants were a median 2% above those of a method in VASP, whose static constant erred by about 25% against measured oxides. That one was 1.6 to 1.8 times too high for five of nine films with much La or Zr, and only 0.4 to 0.6 of the four highest measured constants, those of Nb₂O₅, SrTa₂O₆, LaLuO₃ and a bismuth borate.", "electronic_dielectric_constant": 2.77, "static_dielectric_constant": 8.39, "mean_born_charges_e": {"Al": 2.82, "B": 2.23, "O": -1.79, "Si": 3.26}}, "run_times": ["r²SCAN+rVV10 relaxation, perturbation theory with a field and Allen–Feldman sums in our DFT code (101 atoms): 360 s on 16 vCPUs (AMD EPYC)."]}